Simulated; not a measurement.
{"formula": "BaTi3(BO3)4", "space_group": "C2", "property": "effective masses", "method": {"name": "r²SCAN+U without spin–orbit coupling or phonons, as the bare bands' conductivity masses, averaged over each edge's carriers at 300 K", "program": "The DFT code and BoltzTraP2 26.3.1"}, "notes": ["A carrier's mass is the harmonic mean over directions.", "The distance to the next band is the least at one k-point, among the states within 0.1 eV of the edge.", "The moments are held in their order, which a real crystal may have lost at 300 K. Another order, even of nearly the same energy, can halve or double a heavy mass.", "Values are capped at 50 mₑ. A heavier mass is only rough, and the interpolation's noise can make it far too light.", "These masses can depend strongly on the U, and with the same U two codes differed by a quarter in one of our tests. Real carriers in such a crystal may hop as small polarons, which are left out.", "The remaining notes are on the crystal's structure and ground state.", "r²SCAN+U can choose the wrong magnetic order, or give one to a crystal that really has none.", "A U can give moments to a compound with one d electron that really has none, as it does the metal SrVO₃, and VO₂, whose ions really pair.", "With a U, an order of the d orbitals can distort a crystal far more than it really does."], "caution": "Some of these results are doubtful; see the notes after them.", "structure": {"cell": {"a": 7.783, "b": 9.63, "c": 6.251, "beta": 112.01}, "sites": [["Ba", "2a", 0, 0, 0], ["Ti", "2a", 0, 0.4415, 0], ["Ti", "4c", 0.2253, 0.7708, 0.5589], ["B", "2b", 0, 0.0514, 0.5], ["B", "2b", 0, 0.4935, 0.5], ["B", "4c", 0.2194, 0.7168, 0.0628], ["O", "2b", 0, 0.6349, 0.5], ["O", "2b", 0, 0.9065, 0.5], ["O", "4c", 0.0603, 0.4209, 0.346], ["O", "4c", 0.104, 0.1196, 0.4014], ["O", "4c", 0.1806, 0.5758, 0.0287], ["O", "4c", 0.1835, 0.7886, 0.224], ["O", "4c", 0.1988, 0.2825, 0.0749]], "relaxed_in": "r²SCAN+U (U = 1.4 eV on Ti)", "starting_structure": "a calculated one from the Alexandria database"}, "values": {"electron_mass_mₑ": "over 50", "electron_masses_by_direction_mₑ": {"along b": 43, "at 3° from a": 44, "at 3° from the normal to the ab plane": "over 50"}, "electron_density_of_states_mass_mₑ": 23, "effective_density_of_conduction_states_at_300_K_per_cm3": 2.7e+21, "distance_to_the_next_conduction_band_of_its_spin_eV": 0.0, "hole_mass_mₑ": 27, "hole_masses_by_direction_mₑ": {"at 16° from the normal to the ab plane": 11, "along b": "over 50", "at 16° from a": "over 50"}, "hole_density_of_states_mass_mₑ": 17, "effective_density_of_valence_states_at_300_K_per_cm3": 1.8e+21, "distance_to_the_next_valence_band_of_its_spin_eV": 0.0}, "ground_state": {"method": "r²SCAN+U", "program": "dft", "energy_above_hull_meV_per_atom": 38, "magnetic_order": "antiferromagnetic", "kind_of_order_is_decided_in_this_method": false}, "notes_on_the_results": {"notes": ["Electrons: 42.8 mₑ along b, 44.0 at 3° from a and 290 at 3° from the normal to the ab plane, with a harmonic mean of 61. Their density-of-states mass, with all bands and valleys, is 22.7 mₑ. At the edge's own wavevector, the next band of its spin lies 0.01 eV higher. Among the states within 0.1 eV of the edge, that vertical distance falls to zero.", "Holes: 11.1 mₑ at 16° from the normal to the ab plane, 78 along b and 120 at 16° from a, with a harmonic mean of 27.1. Their density-of-states mass, with all bands and valleys, is 17.3 mₑ. At the edge's own wavevector, the next band of its spin lies 0.11 eV lower. Among the states within 0.1 eV of the edge, that vertical distance falls to zero.", "The gap of these bands, 0.74 eV, is well under HSE06's, 1.54, but HSE06 can overstate the gaps of such compounds, so either may be the nearer.", "The magnetic cell is twice as large as the crystal's primitive cell. That folds the bands, so the next band can be the same one, brought from another wavevector.", "The remaining notes are on the crystal's structure and ground state.", "The crystal's relaxation began in space group R32 with 20 atoms in the primitive cell, and didn't keep that symmetry.", "Against the structure on which the magnetic orders were first compared, the lowest one's relaxation strains the crystal by up to 1.3% and shifts atoms by up to 0.09 Å."], "on_the_method": {"known_error": "We have no test on magnets or on bands as narrow as its electrons' and holes', whose masses depend strongly on the functional and the U, and whose real carriers often hop as small polarons."}}, "run_times": {"this_property": ["r²SCAN+U single point with band energies, 5 runs (40 atoms, 256 k-points, spin-polarised): from 1.9 min (bands at 2 k-points) to 7.4 min (bands at 320 k-points) on 16 vCPUs (AMD EPYC), summing to 23 min.", "BoltzTraP2, band interpolation and Boltzmann transport (40 atoms, 16 bands, 187 irreducible k-points): 5 s on 4 vCPUs (AMD EPYC).", "Together these used 6.0 vCPU-hours."]}}